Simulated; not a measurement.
{"formula": "AgGaGeS4", "space_group": "P1", "property": "spin–orbit splittings at the band edges", "method": {"name": "r²SCAN with spin–orbit coupling", "program": "dft", "known_error": "In our tests on 11 semiconductors with no atom heavier than tellurium, r²SCAN's split-off energies were typically 5% under the measured ones (in Carrier and Wei, arXiv:cond-mat/0403409), while its gaps are usually too narrow, and its spin splittings have had only one test against measurement (Sakano et al., arXiv:1205.3005)."}, "notes": ["The bands, and so the gap, were made self-consistent with spin–orbit coupling, with no atom moved.", "Coordinates of k are in the reciprocal axes of the conventional cell.", "The remaining notes are on the crystal's structure and ground state.", "r²SCAN puts Cu's and Ag's filled d levels too high, so such a compound's gap is typically 0.6 to 1.1 eV too narrow, and can close."], "caution": "The crystal's structure or ground state is in some doubt; see the notes after the results.", "values": {"r²SCAN_gap_without_the_coupling_eV": 1.9, "r²SCAN_gap_with_the_coupling_eV": 1.89, "valence_top_at": "near k = (−0.1, 0.15, 0.33)", "conduction_bottom_at": "Γ", "valence_spin_splitting_meV": 5, "conduction_spin_splitting_meV": 0, "conduction_spin_splitting_coefficient_α_eV_Å": "under 0.05"}, "measured": ["Measured on AgGaGeS4 (Fdd2): band gap 2.8 eV.", "Measured on AgGaGeS4 (Fdd2): band gap 2.83 eV."], "structure": {"cell": {"a": 6.899, "b": 6.911, "c": 11.953, "alpha": 75.66, "beta": 82.72, "gamma": 61.04}, "sites": [["Ag", "1a", 0, 0, 0], ["Ag", "1a", 0.1475, 0.41, 0.5028], ["Ag", "1a", 0.4843, 0.6669, 0.6721], ["Ga", "1a", 0.0624, 0.5314, 0.815], ["Ga", "1a", 0.3152, 0.2921, 0.0853], ["Ga", "1a", 0.8299, 0.0218, 0.5853], ["Ge", "1a", 0.0685, 0.0313, 0.3056], ["Ge", "1a", 0.5555, 1.0084, 0.8563], ["Ge", "1a", 0.5685, 0.9964, 0.3509], ["S", "1a", 0.0012, 0.2461, 0.1299], ["S", "1a", 0.1302, 0.6721, 0.6268], ["S", "1a", 0.1995, 0.1545, 0.8178], ["S", "1a", 0.2187, 0.6043, 0.9428], ["S", "1a", 0.4198, 0.3404, 0.2461], ["S", "1a", 0.4258, 0.7774, 0.3336], ["S", "1a", 0.5178, 0.0176, 0.537], ["S", "1a", 0.6221, 0.9882, 0.0358], ["S", "1a", 0.6923, 0.6507, 0.8415], ["S", "1a", 0.72, 0.1944, 0.7369], ["S", "1a", 0.9111, 0.251, 0.4355], ["S", "1a", 0.9321, 0.788, 0.3175]], "relaxed_in": "r²SCAN", "starting_structure": "a calculated one from the Materials Project"}, "ground_state": {"method": "r²SCAN", "program": "dft", "energy_above_hull_meV_per_atom": 14, "magnetic_order": "none"}, "notes_on_the_results": {"notes": ["Without the coupling, neither edge is a threefold level that lies clear of the other bands, so no split-off energy is given.", "Spins at the valence edge: the band's two branches lie 4.7 meV apart. The edge is a valley away from the k-points at which time reversal makes them meet, so it has no linear coefficient.", "Spins at the conduction edge: the band's two branches lie within 1 meV of each other. Near Γ they have no splitting that is linear in k, or one with a coefficient under 0.05 eV Å. The fit gives about 0.028, which is too small to be resolved here.", "The remaining notes are on the crystal's structure and ground state.", "Another structure of this formula, one from Alexandria in space group I-4, lies 14 meV per atom below the crystal."]}, "run_times": {"this_property": ["r²SCAN+SOC single point with band energies (21 atoms, 24 k-points, with a search for the band edges over many further k-points): 2.1 min on 16 vCPUs (AMD EPYC)."]}}